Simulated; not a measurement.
{"material": "amorphous La₂Si₂O₇ on InP", "family": "amorphous insulators on silicon, germanium and other cubic channels", "design": {"channel": "InP", "host": "La", "guest": "Si", "share": 0.5, "nitrogen": 0}, "what": "one periodic stack of amorphous La₂Si₂O₇ and InP(001), with two interfaces", "formula": "In48La26O103P40Si26", "method": "A stack is periodic, with two abrupt interfaces on InP(001), and has no native oxide, interlayer, hydrogen or fixed charge. Both of the channel's faces end in In. The insulator has just enough extra anions to take the electrons of the faces' cut bonds. The insulator was melted and quenched between the faces by the learned potential PET-MAD, with every mass set to 25 u, under restraints that keep the channel whole, its back bonds free of anions, the anions apart and the film unpolarised. Then r²SCAN relaxed it for up to about eight steps at one k-point, with the channel's inner planes held, and lined up the two sides by the potentials at their atoms. The insulator's edges are medians over 6 cells of the glass alone, which PET-MAD quenched and r²SCAN relaxed. They are from PBE0 with 1/ε∞ of exact exchange, in one snapshot of PET-MAD's zero-point and 300 K vibrations. The channel's edges are HSE06's at r²SCAN's lattice, with the valence edge raised as spin–orbit coupling raises r²SCAN's. The code is our DFT code, but for the channel's lattice and spin–orbit shift and the glass's ε∞, which are VASP's.", "check_against_measurements": {"summary": "This method failed its check, against internal photoemission from one group on 12 channels and photoemission from seven groups on silicon. Between channels, a change in the insulator's conduction edge over the channel's valence edge was 0.68 eV off (root mean square), where 0.5 was allowed and predicting no change gives 0.70. A change of insulator was 0.69 eV off for electrons, against 0.64, and 0.87 for holes, against 0.92. Without silica, both were about twice as far off as predicting no change. Against internal photoemission, the conduction edges of insulators other than silica lay 0.5 eV too low on silicon, on average, and 0.5 eV too high on germanium. Barriers for holes were 0.7 eV too high on average, and Al₂O₃'s and HfO₂'s on silicon 0.9 to 2.3 eV too high. Nine of the alloy channels weren't compared, SiGe among them. The channel's gap, which the barrier for electrons subtracts, is unchecked, as are the density, the permittivity and the bonds.", "properties": {}}, "caveats": ["The potential feels no long-range field, and it sets where the ions near the interface end up, and so the interface's dipole. Melting eight pairs again in r²SCAN moved their mean barriers by up to 0.7 eV, and the standard errors leave that out.", "A stack has a gap if r²SCAN gives it over 0.3 eV at its one k-point. The others are averaged in, and the mean is unsound if they are the majority.", "By our own rule, a cell is partly crystallised if its cations' strongest Bragg peak is over half a perfect crystal's. Glassy ones have 0.15 to 0.4 of it, and some lie between.", "The hybrid's gaps of these glasses can miss those of real films by about 2 eV either way. Silica's is 9.9 eV against a measured 8.9 (Afanas'ev and Stesmans, 2000)."], "this_stack": {"electron_barrier_ev": 3.855, "hole_barrier_ev": 1.567, "r2scan_gap_at_one_k_point_ev": 1.703}, "mean_of_all_stacks": {"electron_barrier_ev": 3.296, "hole_barrier_ev": 2.125, "percent_with_a_gap": 100.0}, "partly_crystallised": false, "strongest_bragg_peak_of_the_cations": 0.166, "mean_atom_of_the_channel_faces": {"bonds_to_insulator_anions": 2.062, "bonds_to_insulator_cations": 0.25, "bonds_along_the_face": 0.0, "share_with_under_four_bonds": 0.125}, "largest_force_left_ev_angstrom": 0.178, "quench_ps": 13.8, "structure_from_learned_potential": {"lattice_angstrom": [[11.81, 0.0, 0.0], [0.0, 11.81, 0.0], [0.0, 0.0, 34.225]], "sites_fractional": [["In", 0.967, 0.9764, 0.4321], ["In", 0.2817, 0.2628, 0.4438], ["In", 0.0295, 0.5263, 0.4214], ["In", 0.2275, 0.7302, 0.4263], ["In", 0.523, 0.0148, 0.4215], ["In", 0.7494, 0.2167, 0.4392], ["In", 0.5334, 0.5082, 0.432], ["In", 0.7564, 0.7556, 0.4295], ["P", 0.1367, 0.362, 0.394], ["P", 0.3684, 0.1306, 0.3912], ["P", 0.1136, 0.873, 0.3872], ["P", 0.3837, 0.6197, 0.3913], ["P", 0.6329, 0.3572, 0.3935], ["P", 0.8753, 0.1236, 0.3882], ["P", 0.629, 0.87, 0.3828], ["P", 0.8745, 0.6251, 0.3861], ["In", 0.0017, 0.2487, 0.3463], ["In", 0.2436, 0.9975, 0.3462], ["In", 0.9984, 0.7504, 0.3427], ["In", 0.2538, 0.497, 0.3465], ["In", 0.4995, 0.2503, 0.3459], ["In", 0.7531, 0.0021, 0.3435], ["In", 0.497, 0.7473, 0.3439], ["In", 0.7466, 0.4933, 0.3462], ["P", 0.125, 0.125, 0.3019], ["P", 0.375, 0.375, 0.3019], ["P", 0.125, 0.625, 0.3019], ["P", 0.375, 0.875, 0.3019], ["P", 0.625, 0.125, 0.3019], ["P", 0.875, 0.375, 0.3019], ["P", 0.625, 0.625, 0.3019], ["P", 0.875, 0.875, 0.3019], ["In", 0.0, 0.0, 0.2588], ["In", 0.25, 0.25, 0.2588], ["In", 0.0, 0.5, 0.2588], ["In", 0.25, 0.75, 0.2588], ["In", 0.5, 0.0, 0.2588], ["In", 0.75, 0.25, 0.2588], ["In", 0.5, 0.5, 0.2588], ["In", 0.75, 0.75, 0.2588], ["P", 0.125, 0.375, 0.2157], ["P", 0.375, 0.125, 0.2157], ["P", 0.125, 0.875, 0.2157], ["P", 0.375, 0.625, 0.2157], ["P", 0.625, 0.375, 0.2157], ["P", 0.875, 0.125, 0.2157], ["P", 0.625, 0.875, 0.2157], ["P", 0.875, 0.625, 0.2157], ["In", 0.0, 0.25, 0.1725], ["In", 0.25, 0.0, 0.1725], ["In", 0.0, 0.75, 0.1725], ["In", 0.25, 0.5, 0.1725], ["In", 0.5, 0.25, 0.1725], ["In", 0.75, 0.0, 0.1725], ["In", 0.5, 0.75, 0.1725], ["In", 0.75, 0.5, 0.1725], ["P", 0.125, 0.125, 0.1294], ["P", 0.375, 0.375, 0.1294], ["P", 0.125, 0.625, 0.1294], ["P", 0.375, 0.875, 0.1294], ["P", 0.625, 0.125, 0.1294], ["P", 0.875, 0.375, 0.1294], ["P", 0.625, 0.625, 0.1294], ["P", 0.875, 0.875, 0.1294], ["In", 0.0025, 0.9968, 0.0871], ["In", 0.2503, 0.2514, 0.0867], ["In", 0.0019, 0.5013, 0.0858], ["In", 0.2501, 0.7512, 0.0871], ["In", 0.5049, 0.9988, 0.0862], ["In", 0.7488, 0.2491, 0.0871], ["In", 0.4981, 0.5038, 0.0856], ["In", 0.7529, 0.745, 0.0856], ["P", 0.1303, 0.3752, 0.0406], ["P", 0.3819, 0.1323, 0.0432], ["P", 0.1164, 0.8635, 0.0445], ["P", 0.3821, 0.6379, 0.0414], ["P", 0.6217, 0.3725, 0.0429], ["P", 0.8759, 0.124, 0.0455], ["P", 0.6296, 0.8743, 0.0416], ["P", 0.8864, 0.6313, 0.0415], ["In", 0.9943, 0.2509, 0.0027], ["In", 0.2503, 0.993, 0.0128], ["In", 0.9932, 0.7557, 0.9875], ["In", 0.23, 0.535, 0.0039], ["In", 0.5021, 0.2551, 0.9971], ["In", 0.7823, 0.9762, 0.0024], ["In", 0.4876, 0.781, 0.9954], ["In", 0.7717, 0.484, 0.0069], ["O", 0.6256, 0.0703, 0.8836], ["La", 0.2496, 0.122, 0.6488], ["Si", 0.2179, 0.8604, 0.6797], ["O", 0.7063, 0.6214, 0.5341], ["O", 0.3347, 0.9311, 0.6837], ["O", 0.3067, 0.0443, 0.4944], ["Si", 0.6233, 0.6221, 0.933], ["La", 0.0198, 0.9675, 0.9149], ["O", 0.8466, 0.3186, 0.7545], ["O", 0.1625, 0.0404, 0.8467], ["O", 0.8453, 0.22, 0.4887], ["O", 0.7374, 0.047, 0.7492], ["O", 0.5985, 0.6532, 0.7139], ["Si", 0.0485, 0.8889, 0.6123], ["O", 0.2044, 0.0307, 0.955], ["La", 0.4403, 0.2055, 0.8919], ["Si", 0.9056, 0.2817, 0.7958], ["Si", 0.5999, 0.0173, 0.7491], ["Si", 0.4672, 0.1789, 0.7988], ["O", 0.2358, 0.7332, 0.6647], ["O", 0.9149, 0.4115, 0.6753], ["O", 0.7635, 0.2039, 0.9272], ["O", 0.8678, 0.6202, 0.6816], ["O", 0.3461, 0.4932, 0.6188], ["Si", 0.663, 0.7199, 0.5648], ["La", 0.6831, 0.8571, 0.8867], ["O", 0.8368, 0.7311, 0.7605], ["Si", 0.8691, 0.2902, 0.9342], ["Si", 0.6583, 0.5284, 0.6184], ["O", 0.4391, 0.2463, 0.7598], ["O", 0.3618, 0.8926, 0.9736], ["O", 0.0779, 0.3709, 0.7336], ["O", 0.5473, 0.0603, 0.7086], ["O", 0.9645, 0.2032, 0.556], ["Si", 0.6413, 0.6283, 0.4917], ["O", 0.8569, 0.3516, 0.9789], ["O", 0.3002, 0.6896, 0.8518], ["La", 0.8862, 0.5305, 0.8578], ["O", 0.3264, 0.3019, 0.5891], ["O", 0.5609, 0.0777, 0.7898], ["O", 0.0109, 0.5587, 0.6242], ["Si", 0.0498, 0.1328, 0.5837], ["Si", 0.3268, 0.3633, 0.6324], ["O", 0.7941, 0.2552, 0.8235], ["O", 0.3053, 0.5391, 0.9483], ["O", 0.334, 0.3217, 0.4954], ["O", 0.5196, 0.5568, 0.4926], ["O", 0.1102, 0.803, 0.5831], ["Si", 0.5673, 0.5238, 0.7032], ["O", 0.7893, 0.4999, 0.6216], ["O", 0.6364, 0.2371, 0.6135], ["O", 0.8343, 0.8892, 0.4578], ["Si", 0.3006, 0.9502, 0.9338], ["O", 0.1443, 0.9333, 0.6445], ["O", 0.1754, 0.1092, 0.5664], ["Si", 0.6679, 0.1058, 0.9269], ["Si", 0.4096, 0.7709, 0.5619], ["O", 0.7826, 0.1344, 0.6765], ["O", 0.51, 0.5377, 0.7917], ["La", 0.3799, 0.1591, 0.5449], ["Si", 0.4912, 0.9707, 0.5981], ["O", 0.4141, 0.3392, 0.9523], ["Si", 0.2325, 0.1502, 0.835], ["O", 0.4302, 0.842, 0.6028], ["O", 0.6972, 0.5722, 0.4521], ["La", 0.1826, 0.7134, 0.7755], ["La", 0.1806, 0.4063, 0.8345], ["O", 0.7337, 0.8347, 0.5671], ["O", 0.6053, 0.4466, 0.5843], ["O", 0.5586, 0.7439, 0.9415], ["O", 0.0081, 0.7745, 0.9246], ["O", 0.6388, 0.4187, 0.7212], ["O", 0.2122, 0.3403, 0.6574], ["O", 0.0535, 0.1699, 0.6287], ["O", 0.0004, 0.9972, 0.5849], ["O", 0.5334, 0.7927, 0.8441], ["La", 0.1328, 0.9378, 0.524], ["O", 0.2346, 0.8906, 0.7912], ["La", 0.657, 0.373, 0.7889], ["O", 0.5373, 0.7461, 0.5465], ["O", 0.2623, 0.8437, 0.4693], ["O", 0.4162, 0.2934, 0.661], ["O", 0.775, 0.8178, 0.8251], ["O", 0.2884, 0.4941, 0.7788], ["La", 0.8175, 0.05, 0.8219], ["O", 0.4842, 0.9188, 0.471], ["O", 0.6479, 0.7609, 0.4795], ["O", 0.5215, 0.5275, 0.9274], ["La", 0.2598, 0.3252, 0.7293], ["O", 0.9552, 0.9039, 0.7907], ["O", 0.3803, 0.6919, 0.7598], ["O", 0.1212, 0.6246, 0.4558], ["O", 0.2335, 0.8599, 0.9069], ["O", 0.5372, 0.0037, 0.5553], ["O", 0.7615, 0.9134, 0.6869], ["O", 0.8585, 0.974, 0.8797], ["O", 0.0846, 0.5223, 0.872], ["O", 0.9407, 0.0272, 0.7156], ["La", 0.6789, 0.9517, 0.5055], ["O", 0.8743, 0.3861, 0.9022], ["O", 0.3866, 0.0149, 0.9051], ["Si", 0.3994, 0.4582, 0.9292], ["La", 0.1872, 0.6235, 0.6146], ["Si", 0.8383, 0.1989, 0.5351], ["La", 0.9865, 0.2406, 0.6924], ["La", 0.9397, 0.7931, 0.7026], ["O", 0.1975, 0.2203, 0.7963], ["O", 0.9655, 0.158, 0.793], ["Si", 0.901, 0.5251, 0.649], ["O", 0.1372, 0.8649, 0.7178], ["O", 0.3379, 0.6566, 0.5635], ["O", 0.2508, 0.2413, 0.8698], ["O", 0.3685, 0.1075, 0.8241], ["O", 0.6345, 0.0981, 0.4581], ["Si", 0.3604, 0.9189, 0.489], ["O", 0.7062, 0.5919, 0.9675], ["La", 0.1064, 0.0272, 0.7645], ["O", 0.7842, 0.0774, 0.5485], ["O", 0.9789, 0.3887, 0.8131], ["O", 0.521, 0.2633, 0.8313], ["O", 0.4343, 0.5023, 0.719], ["La", 0.6458, 0.71, 0.7802], ["Si", 0.6383, 0.3094, 0.5739], ["O", 0.3525, 0.8672, 0.5341], ["O", 0.1721, 0.1492, 0.7104], ["La", 0.3433, 0.891, 0.8436], ["O", 0.5785, 0.8826, 0.7509], ["O", 0.5596, 0.1625, 0.95], ["O", 0.3736, 0.4367, 0.8834], ["O", 0.0523, 0.6502, 0.7348], ["O", 0.9746, 0.6928, 0.8218], ["O", 0.5349, 0.29, 0.5436], ["La", 0.5981, 0.2412, 0.6779], ["O", 0.6811, 0.6402, 0.8906], ["O", 0.0436, 0.0236, 0.4813], ["La", 0.1633, 0.6639, 0.9084], ["O", 0.9287, 0.9183, 0.9785], ["La", 0.4699, 0.6093, 0.8558], ["O", 0.3977, 0.0647, 0.6086], ["La", 0.9284, 0.5072, 0.7403], ["Si", 0.8069, 0.0302, 0.7066], ["Si", 0.4012, 0.5585, 0.762], ["O", 0.7033, 0.9891, 0.9487], ["La", 0.4138, 0.4582, 0.5479], ["O", 0.9793, 0.2072, 0.9439], ["La", 0.5198, 0.8529, 0.6851], ["O", 0.1143, 0.6332, 0.9771], ["Si", 0.8932, 0.7847, 0.8009], ["O", 0.9351, 0.8524, 0.6343], ["O", 0.6415, 0.6613, 0.6073], ["La", 0.7817, 0.9825, 0.6135], ["O", 0.7504, 0.5317, 0.8049], ["O", 0.7617, 0.3016, 0.5538], ["O", 0.5804, 0.5018, 0.6563], ["O", 0.5899, 0.9604, 0.6311]]}, "structure_after_r2scan": {"lattice_angstrom": [[11.81, 0.0, 0.0], [0.0, 11.81, 0.0], [0.0, 0.0, 34.225]], "sites_fractional": [["In", 0.96, 0.979, 0.431], ["In", 0.2723, 0.2171, 0.4522], ["In", 0.0304, 0.5159, 0.4216], ["In", 0.2197, 0.7317, 0.426], ["In", 0.5187, 0.0071, 0.4193], ["In", 0.7389, 0.2161, 0.4389], ["In", 0.5235, 0.5101, 0.4308], ["In", 0.7552, 0.7541, 0.4319], ["P", 0.1384, 0.3513, 0.3952], ["P", 0.3648, 0.1268, 0.3903], ["P", 0.1068, 0.8733, 0.3862], ["P", 0.377, 0.6222, 0.3905], ["P", 0.6271, 0.359, 0.3934], ["P", 0.8689, 0.1269, 0.3877], ["P", 0.6312, 0.8643, 0.3826], ["P", 0.8734, 0.6217, 0.3879], ["In", 0.002, 0.2501, 0.347], ["In", 0.2417, 0.9949, 0.3462], ["In", 0.9942, 0.7457, 0.3431], ["In", 0.2489, 0.4916, 0.3477], ["In", 0.4966, 0.2489, 0.3463], ["In", 0.7515, 0.0007, 0.3437], ["In", 0.4952, 0.7457, 0.3439], ["In", 0.7456, 0.4929, 0.3468], ["P", 0.125, 0.125, 0.3019], ["P", 0.375, 0.375, 0.3019], ["P", 0.125, 0.625, 0.3019], ["P", 0.375, 0.875, 0.3019], ["P", 0.625, 0.125, 0.3019], ["P", 0.875, 0.375, 0.3019], ["P", 0.625, 0.625, 0.3019], ["P", 0.875, 0.875, 0.3019], ["In", 0.0, 0.0, 0.2588], ["In", 0.25, 0.25, 0.2588], ["In", 0.0, 0.5, 0.2588], ["In", 0.25, 0.75, 0.2588], ["In", 0.5, 0.0, 0.2588], ["In", 0.75, 0.25, 0.2588], ["In", 0.5, 0.5, 0.2588], ["In", 0.75, 0.75, 0.2588], ["P", 0.125, 0.375, 0.2157], ["P", 0.375, 0.125, 0.2157], ["P", 0.125, 0.875, 0.2157], ["P", 0.375, 0.625, 0.2157], ["P", 0.625, 0.375, 0.2157], ["P", 0.875, 0.125, 0.2157], ["P", 0.625, 0.875, 0.2157], ["P", 0.875, 0.625, 0.2157], ["In", 0.0, 0.25, 0.1725], ["In", 0.25, 0.0, 0.1725], ["In", 0.0, 0.75, 0.1725], ["In", 0.25, 0.5, 0.1725], ["In", 0.5, 0.25, 0.1725], ["In", 0.75, 0.0, 0.1725], ["In", 0.5, 0.75, 0.1725], ["In", 0.75, 0.5, 0.1725], ["P", 0.125, 0.125, 0.1294], ["P", 0.375, 0.375, 0.1294], ["P", 0.125, 0.625, 0.1294], ["P", 0.375, 0.875, 0.1294], ["P", 0.625, 0.125, 0.1294], ["P", 0.875, 0.375, 0.1294], ["P", 0.625, 0.625, 0.1294], ["P", 0.875, 0.875, 0.1294], ["In", 0.9998, 0.9988, 0.0864], ["In", 0.2493, 0.253, 0.0863], ["In", 0.001, 0.502, 0.0852], ["In", 0.2484, 0.7527, 0.0866], ["In", 0.503, 0.0001, 0.0861], ["In", 0.7477, 0.2511, 0.0865], ["In", 0.497, 0.5048, 0.0853], ["In", 0.7516, 0.7459, 0.0852], ["P", 0.1305, 0.3784, 0.0398], ["P", 0.3813, 0.1342, 0.0429], ["P", 0.1124, 0.8636, 0.0439], ["P", 0.3806, 0.6401, 0.041], ["P", 0.6219, 0.3758, 0.0424], ["P", 0.8743, 0.127, 0.0443], ["P", 0.627, 0.8756, 0.0418], ["P", 0.8873, 0.6352, 0.0414], ["In", 0.9935, 0.2555, 0.0016], ["In", 0.2472, 0.9952, 0.013], ["In", 0.989, 0.7626, 0.9851], ["In", 0.2252, 0.5429, 0.0025], ["In", 0.4988, 0.2602, 0.9967], ["In", 0.7733, 0.9829, 0.0009], ["In", 0.4842, 0.7847, 0.9952], ["In", 0.7712, 0.4892, 0.0063], ["O", 0.6241, 0.0797, 0.8817], ["La", 0.2286, 0.1267, 0.6505], ["Si", 0.1874, 0.8662, 0.6791], ["O", 0.6785, 0.6278, 0.5345], ["O", 0.3054, 0.9349, 0.6828], ["O", 0.2949, 0.0627, 0.4888], ["Si", 0.6237, 0.627, 0.9334], ["La", 0.0129, 0.9812, 0.9123], ["O", 0.8206, 0.326, 0.7535], ["O", 0.1455, 0.0497, 0.8558], ["O", 0.8256, 0.2265, 0.4897], ["O", 0.7126, 0.0625, 0.749], ["O", 0.5691, 0.6627, 0.7131], ["Si", 0.0223, 0.8954, 0.6116], ["O", 0.1985, 0.0308, 0.9556], ["La", 0.4211, 0.2216, 0.8919], ["Si", 0.8746, 0.2917, 0.7957], ["Si", 0.5759, 0.0296, 0.7483], ["Si", 0.4404, 0.1888, 0.7992], ["O", 0.1999, 0.7389, 0.6636], ["O", 0.8873, 0.4258, 0.6747], ["O", 0.7657, 0.2025, 0.9285], ["O", 0.8444, 0.6349, 0.6818], ["O", 0.3202, 0.4974, 0.6131], ["Si", 0.6317, 0.727, 0.5641], ["La", 0.6677, 0.8641, 0.8877], ["O", 0.8088, 0.7432, 0.7609], ["Si", 0.8663, 0.2957, 0.9339], ["Si", 0.6258, 0.5376, 0.618], ["O", 0.4077, 0.2571, 0.7609], ["O", 0.3626, 0.9008, 0.9743], ["O", 0.0559, 0.3832, 0.7347], ["O", 0.521, 0.0723, 0.7082], ["O", 0.9423, 0.2106, 0.5563], ["Si", 0.6209, 0.6343, 0.4911], ["O", 0.8553, 0.3553, 0.9788], ["O", 0.2827, 0.6971, 0.849], ["La", 0.8625, 0.5422, 0.8576], ["O", 0.2972, 0.2979, 0.5908], ["O", 0.5328, 0.0875, 0.7891], ["O", 0.9804, 0.5708, 0.6223], ["Si", 0.0294, 0.1382, 0.5828], ["Si", 0.2972, 0.372, 0.6315], ["O", 0.762, 0.271, 0.8233], ["O", 0.3068, 0.5582, 0.9477], ["O", 0.3118, 0.3169, 0.4976], ["O", 0.4993, 0.5627, 0.4904], ["O", 0.0839, 0.8108, 0.5817], ["Si", 0.5373, 0.5331, 0.7026], ["O", 0.7583, 0.518, 0.622], ["O", 0.6051, 0.2427, 0.6128], ["O", 0.8354, 0.8872, 0.4594], ["Si", 0.2984, 0.9548, 0.9343], ["O", 0.1165, 0.9407, 0.6439], ["O", 0.1514, 0.1097, 0.5628], ["Si", 0.6605, 0.1156, 0.9256], ["Si", 0.3808, 0.7812, 0.5585], ["O", 0.7575, 0.1508, 0.6761], ["O", 0.4805, 0.5548, 0.7911], ["La", 0.3617, 0.1605, 0.5489], ["Si", 0.4679, 0.9688, 0.5999], ["O", 0.4002, 0.3519, 0.9572], ["Si", 0.2092, 0.1581, 0.8388], ["O", 0.3976, 0.8451, 0.6006], ["O", 0.6833, 0.5765, 0.4528], ["La", 0.1553, 0.7295, 0.7779], ["La", 0.1456, 0.4104, 0.8293], ["O", 0.7079, 0.8384, 0.567], ["O", 0.5791, 0.4527, 0.5837], ["O", 0.5569, 0.7478, 0.9417], ["O", 0.0068, 0.785, 0.9234], ["O", 0.6087, 0.4281, 0.7205], ["O", 0.1811, 0.3632, 0.6566], ["O", 0.0392, 0.1778, 0.6273], ["O", 0.9759, 0.0045, 0.5843], ["O", 0.5153, 0.7978, 0.8456], ["La", 0.1078, 0.9429, 0.5232], ["O", 0.209, 0.9078, 0.7936], ["La", 0.6289, 0.3854, 0.7882], ["O", 0.5101, 0.7601, 0.5431], ["O", 0.2413, 0.8578, 0.4663], ["O", 0.3835, 0.3057, 0.6623], ["O", 0.7492, 0.8377, 0.8244], ["O", 0.2596, 0.5101, 0.7779], ["La", 0.7865, 0.0646, 0.8248], ["O", 0.4654, 0.9234, 0.4698], ["O", 0.6343, 0.7667, 0.4784], ["O", 0.5246, 0.5294, 0.9304], ["La", 0.2403, 0.3435, 0.7267], ["O", 0.9335, 0.9136, 0.7885], ["O", 0.3506, 0.7083, 0.7558], ["O", 0.1199, 0.6205, 0.4549], ["O", 0.2394, 0.8585, 0.9079], ["O", 0.5178, 0.0067, 0.5578], ["O", 0.749, 0.9313, 0.6873], ["O", 0.8477, 0.9816, 0.8803], ["O", 0.0664, 0.536, 0.8677], ["O", 0.9201, 0.0545, 0.7163], ["La", 0.6574, 0.9558, 0.5075], ["O", 0.8649, 0.3916, 0.9019], ["O", 0.3796, 0.026, 0.9057], ["Si", 0.3987, 0.468, 0.9321], ["La", 0.1584, 0.6287, 0.6123], ["Si", 0.8154, 0.2054, 0.5361], ["La", 0.9675, 0.2574, 0.6906], ["La", 0.915, 0.8061, 0.7041], ["O", 0.1652, 0.2168, 0.7989], ["O", 0.9356, 0.1686, 0.7966], ["Si", 0.8726, 0.54, 0.6487], ["O", 0.1104, 0.8759, 0.718], ["O", 0.3084, 0.6678, 0.5577], ["O", 0.2299, 0.259, 0.87], ["O", 0.3448, 0.1182, 0.8262], ["O", 0.6259, 0.0942, 0.4561], ["Si", 0.3399, 0.9312, 0.486], ["O", 0.7117, 0.6015, 0.9671], ["La", 0.0811, 0.0432, 0.7648], ["O", 0.7617, 0.0832, 0.5486], ["O", 0.9481, 0.4004, 0.8119], ["O", 0.4983, 0.273, 0.831], ["O", 0.4046, 0.5138, 0.7187], ["La", 0.6215, 0.7213, 0.7813], ["Si", 0.6125, 0.3166, 0.5737], ["O", 0.3268, 0.8867, 0.5319], ["O", 0.1535, 0.1649, 0.7101], ["La", 0.3291, 0.9015, 0.8436], ["O", 0.5561, 0.8943, 0.7509], ["O", 0.5543, 0.1829, 0.9463], ["O", 0.3759, 0.4397, 0.8867], ["O", 0.0243, 0.6631, 0.7383], ["O", 0.943, 0.7066, 0.8231], ["O", 0.5108, 0.2954, 0.5426], ["La", 0.5715, 0.2517, 0.6776], ["O", 0.679, 0.646, 0.8906], ["O", 0.0447, 0.0398, 0.4771], ["La", 0.1537, 0.6681, 0.9065], ["O", 0.9181, 0.9222, 0.9777], ["La", 0.4494, 0.6152, 0.8571], ["O", 0.379, 0.0665, 0.6113], ["La", 0.9023, 0.5183, 0.7405], ["Si", 0.7865, 0.0504, 0.7072], ["Si", 0.3719, 0.5753, 0.7612], ["O", 0.6837, 0.998, 0.9492], ["La", 0.3852, 0.4606, 0.5447], ["O", 0.9802, 0.2164, 0.9425], ["La", 0.4831, 0.8521, 0.6887], ["O", 0.1025, 0.6319, 0.9758], ["Si", 0.8667, 0.7992, 0.8007], ["O", 0.9092, 0.8577, 0.6335], ["O", 0.6009, 0.6686, 0.6058], ["La", 0.7548, 0.9842, 0.6157], ["O", 0.7231, 0.5432, 0.8047], ["O", 0.7375, 0.3076, 0.5545], ["O", 0.5478, 0.5099, 0.6556], ["O", 0.564, 0.9477, 0.6329]]}, "definitions": "The barrier for holes is the channel's valence edge less the insulator's, and that for electrons is the insulator's conduction edge less the channel's. By our own rule, the glass's valence edge passes over one filled level for every 20 anions, which in oxides usually puts it 0.2 to 0.7 eV under the highest, and with nitrogen can put it further. Its conduction edge passes over up to as many empty levels that are spread over fewer than ten atoms.", "run_times": ["r²SCAN and HSE06 on the channel's crystal in our DFT code (8 atoms): 28 s on 16 vCPUs (AMD EPYC).", "melt, quench and vibrations of the glass with PET-MAD, 6 runs (99 atoms): 2,179 to 2,580 s each on 4 vCPUs (AMD EPYC).", "r²SCAN relaxation of the glass in our DFT code, 6 runs (99 atoms): 121 to 336 s each on 16 vCPUs (AMD EPYC, Intel Xeon).", "levels of the glass in our DFT code, once with HSE06 and twice with dielectric-dependent PBE0, 6 runs (99 atoms): 197 to 767 s each on 16 vCPUs (AMD EPYC, Intel Xeon).", "melt and quench of the insulator on the channel with PET-MAD, 10 runs (243 atoms): 645 to 1,238 s each on 16 vCPUs (AMD EPYC, Intel Xeon).", "r²SCAN relaxation of the stack in our DFT code, 10 runs (243 atoms): 267 to 390 s each on 16 vCPUs (AMD EPYC, Intel Xeon)."]}